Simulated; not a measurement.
{"material": "amorphous Hf₆₆Ba₂₃Zr₁₁ oxide", "family": "amorphous high-κ oxides", "design": {"base": "Hf", "second": "Ba", "second_percent": 23, "third": "Zr", "third_percent": 11, "fourth": null, "fourth_percent": 0, "nitrogen": 0}, "nominal_atomic_percent": {"Ba": 8.3, "Hf": 23.83, "O": 63.9, "Zr": 3.97}, "method": "One cell of this glass, which learned potentials quenched from the melt and DFT then relaxed. One cell's values scatter about the glass's. Springs kept the hot anions from pairing. So fast a quench leaves more disorder than a real glass has, and the composition may really crystallise or unmix. VASP then calculated the cells in r²SCAN+rVV10 at one k-point, without spin. A cell counts as relaxed if no force is over 0.15 eV/Å. A learned potential proposes how the ions follow a strain or a field, and directions in which it slides are pinned. That can leave one cell's modulus a fifth too high. The moduli are Voigt's averages, an upper bound. Neighbours are counted within 1.32 times the cation's usual distance to its three nearest anions, and their means are over the cations. The mean bond length averages each kind of bond's median. The formation energy is from the elements' crystals and molecules, whose runs had their own cutoff and k-meshes, with no correction. The electrons' responses are plain r²SCAN's. The spectrum is of independent electrons on a finer mesh, with the empty bands raised by HSE06's shift. Tauc's line is fitted where α is 30,000 to 200,000 per cm, and no gap is given where it ends well below the cells' lowest transitions. The index is at 633 nm, from ε∞ in a finite field, with that spectrum's dispersion.", "check_against_measurements": {"summary": "Against measurements on dense films and bulk glasses of oxides and oxynitrides, this method's mean error, and its root-mean-square error in a change, were: density 1% low and 5% (45 cases); Young's modulus 18% low and 21% (29 cases); index 1% high and 3% (34 cases); dielectric constant κ 3% low and 37% (76 cases); Tauc gap 13% low and 23% (31 cases, and 1 with no value). Over amorphous materials of all sorts, they were 1% high and 2% for 50 bond lengths, and 1% high and 13% for 53 coordination numbers. No formation energy or thermal conductivity was compared.", "properties": {"density": {"bar": "met", "least_change_taken_as_resolved": "12%"}, "Young's modulus": {"bar": "missed, with an error in a change of 21% (23% among films), against a bar of 11% and 64% for predicting no change", "least_change_taken_as_resolved": "26%"}, "refractive index": {"bar": "missed, with an error in a change of 4.1% among films, against a bar of 3.5% and 19% for predicting no change", "least_change_taken_as_resolved": "7%"}, "dielectric constant κ": {"bar": "missed, with an error in a change of 37% (45% among films), against a bar of 15% and 90% for predicting no change", "least_change_taken_as_resolved": "57%"}, "Tauc gap": {"bar": "missed, with an error in a change of 23%, against a bar of 9% and 39% for predicting no change", "least_change_taken_as_resolved": "26%"}, "mean bond length": {"bar": "missed, with an error in a change of 2.7% among films, against a bar of 2% and 22% for predicting no change", "least_change_taken_as_resolved": "4%"}, "mean coordination number": {"bar": "missed, with an error in a change of 13% (15% among films), against a bar of 10% and 69% for predicting no change", "least_change_taken_as_resolved": "17%"}}}, "atoms_in_the_cell": {"Ba": 9, "Hf": 24, "O": 65, "Zr": 4}, "density_g_per_cm3": 7.67, "youngs_modulus_gpa": 101.915, "mean_coordination": 6.405, "mean_bond_length_angstrom": 2.296, "formation_energy_ev_per_atom": -3.608, "static_dielectric_constant": 16.454, "refractive_index": 1.994, "tauc_gap_ev": 5.342, "bulk_modulus_gpa": 92.42, "shear_modulus_gpa": 38.715, "electronic_dielectric_constant": 3.863, "hse06_gap_between_levels_at_gamma_ev": 4.947, "failures": [], "structure_from_the_learned_potential": {"cubic_cell_side_angstrom": 11.473, "positions_angstrom": {"Ba": [[6.58, 0.988, 8.208], [9.15, 10.629, 9.275], [9.954, 4.299, 11.419], [3.364, 8.969, 5.623], [6.83, 10.558, 4.925], [5.135, 2.614, 4.844], [2.961, 6.104, 10.845], [8.94, 6.755, 5.208], [7.863, 4.161, 3.128]], "Hf": [[6.455, 4.049, 9.919], [10.721, 9.41, 4.552], [4.251, 7.279, 2.747], [0.092, 2.513, 7.845], [1.955, 2.787, 1.855], [5.461, 9.384, 11.399], [5.716, 8.907, 8.456], [3.161, 0.163, 7.652], [1.202, 9.414, 2.197], [3.249, 3.334, 8.196], [8.42, 7.126, 9.008], [0.603, 8.396, 7.861], [9.354, 1.348, 5.716], [4.018, 11.126, 2.365], [8.759, 9.163, 1.928], [10.948, 7.887, 10.934], [0.699, 6.118, 2.428], [8.337, 4.191, 7.393], [0.321, 1.307, 10.532], [5.535, 5.515, 7.24], [9.982, 0.863, 1.785], [3.949, 1.309, 10.963], [11.161, 3.585, 4.319], [2.294, 5.572, 5.881]], "O": [[0.129, 2.113, 5.814], [1.588, 2.489, 3.736], [6.717, 7.785, 10.382], [0.807, 9.386, 0.242], [3.481, 6.539, 4.545], [2.165, 4.734, 1.769], [9.352, 5.896, 7.678], [3.162, 2.948, 10.264], [11.129, 0.731, 8.721], [5.923, 2.15, 10.739], [1.55, 4.139, 7.367], [4.98, 7.414, 7.253], [9.608, 9.174, 0.155], [4.305, 1.826, 7.368], [0.892, 5.286, 4.518], [0.273, 2.158, 1.051], [0.09, 3.162, 9.763], [11.262, 7.949, 2.995], [8.784, 9.146, 4.023], [3.926, 11.366, 9.549], [4.43, 9.187, 3.217], [6.405, 3.47, 7.734], [2.006, 11.333, 2.631], [4.793, 7.407, 0.75], [7.04, 5.207, 5.944], [1.234, 9.754, 4.329], [1.841, 9.988, 8.144], [8.183, 11.347, 1.964], [10.745, 11.258, 5.255], [10.719, 4.651, 2.635], [1.316, 7.922, 9.753], [4.861, 0.312, 3.939], [1.981, 0.32, 10.954], [10.854, 8.398, 6.231], [8.67, 2.372, 1.236], [10.774, 10.487, 2.5], [5.973, 6.241, 2.72], [0.291, 6.359, 0.497], [4.544, 4.788, 9.043], [2.242, 7.581, 2.19], [7.603, 1.844, 4.996], [9.342, 6.625, 10.682], [10.346, 8.346, 8.97], [4.947, 10.365, 7.222], [3.552, 1.671, 1.455], [7.6, 8.567, 7.831], [3.938, 4.478, 6.448], [8.535, 7.126, 1.982], [6.426, 10.316, 9.853], [1.95, 1.673, 8.244], [4.123, 8.696, 9.849], [10.288, 1.834, 3.589], [1.833, 7.132, 6.954], [3.441, 9.803, 0.685], [6.975, 5.734, 8.688], [10.196, 0.473, 11.29], [9.509, 2.519, 7.392], [9.575, 4.12, 5.343], [6.844, 9.016, 1.359], [8.456, 11.428, 6.758], [2.497, 0.191, 5.758], [6.137, 2.515, 2.409], [6.905, 4.911, 0.178], [8.298, 3.619, 9.45], [5.387, 11.399, 0.792]], "Zr": [[1.064, 0.516, 4.516], [6.902, 1.418, 1.127], [6.871, 6.81, 0.882], [2.409, 9.776, 10.366]]}}, "structure_relaxed_by_dft": {"cubic_cell_side_angstrom": 11.445, "positions_angstrom": {"Ba": [[6.592, 0.998, 8.175], [9.128, 10.591, 9.243], [9.914, 4.286, 11.394], [3.359, 8.958, 5.606], [6.808, 10.501, 4.946], [5.097, 2.593, 4.845], [2.95, 6.078, 10.831], [8.921, 6.746, 5.177], [7.827, 4.15, 3.132]], "Hf": [[6.436, 4.043, 9.886], [10.712, 9.384, 4.542], [4.251, 7.249, 2.74], [0.084, 2.528, 7.827], [1.958, 2.784, 1.832], [5.443, 9.362, 11.372], [5.704, 8.88, 8.442], [3.165, 0.163, 7.647], [1.224, 9.392, 2.175], [3.224, 3.333, 8.192], [8.392, 7.121, 8.975], [0.609, 8.376, 7.85], [9.345, 1.344, 5.698], [4.019, 11.1, 2.368], [8.753, 9.161, 1.929], [10.91, 7.85, 10.902], [0.688, 6.106, 2.425], [8.315, 4.18, 7.346], [0.316, 1.309, 10.501], [5.523, 5.496, 7.209], [9.964, 0.863, 1.78], [3.948, 1.302, 10.945], [11.14, 3.584, 4.305], [2.284, 5.562, 5.871]], "O": [[0.126, 2.114, 5.798], [1.596, 2.499, 3.718], [6.69, 7.78, 10.315], [0.79, 9.348, 0.23], [3.479, 6.507, 4.531], [2.179, 4.73, 1.775], [9.332, 5.884, 7.651], [3.127, 2.947, 10.276], [11.096, 0.737, 8.692], [5.905, 2.138, 10.696], [1.522, 4.151, 7.355], [4.967, 7.402, 7.217], [9.585, 9.153, 0.149], [4.305, 1.829, 7.395], [0.889, 5.28, 4.496], [0.265, 2.149, 1.055], [0.098, 3.172, 9.745], [11.25, 7.93, 2.983], [8.771, 9.131, 4.022], [3.89, 11.314, 9.55], [4.438, 9.156, 3.21], [6.383, 3.475, 7.693], [2.01, 11.308, 2.626], [4.796, 7.383, 0.743], [7.014, 5.206, 5.899], [1.247, 9.733, 4.311], [1.822, 9.975, 8.127], [8.167, 11.316, 1.966], [10.73, 11.238, 5.225], [10.682, 4.636, 2.622], [1.303, 7.877, 9.721], [4.834, 0.294, 3.967], [1.966, 0.314, 10.953], [10.831, 8.374, 6.222], [8.651, 2.375, 1.249], [10.751, 10.454, 2.481], [5.99, 6.236, 2.717], [0.285, 6.32, 0.488], [4.536, 4.766, 9.029], [2.245, 7.55, 2.177], [7.58, 1.853, 5.005], [9.275, 6.611, 10.672], [10.307, 8.313, 8.951], [4.933, 10.356, 7.216], [3.549, 1.656, 1.459], [7.581, 8.557, 7.779], [3.912, 4.456, 6.446], [8.542, 7.116, 1.99], [6.398, 10.31, 9.822], [1.939, 1.677, 8.235], [4.105, 8.669, 9.828], [10.27, 1.826, 3.585], [1.844, 7.135, 6.922], [3.414, 9.768, 0.712], [6.957, 5.721, 8.653], [10.153, 0.481, 11.254], [9.478, 2.5, 7.383], [9.552, 4.102, 5.346], [6.844, 8.991, 1.335], [8.454, 11.378, 6.73], [2.504, 0.208, 5.755], [6.104, 2.494, 2.399], [6.881, 4.898, 0.173], [8.278, 3.603, 9.414], [5.371, 11.363, 0.789]], "Zr": [[1.075, 0.521, 4.502], [6.894, 1.409, 1.116], [6.885, 6.801, 0.877], [2.398, 9.751, 10.347]]}}, "run_times": ["melt and quench on the learned potential PET-MAD-S 1.6 (with VASP's single points, to correct its pressure), 6 runs (100 to 102 atoms): 7,140 to 11,306 s each on 4 vCPUs (AMD EPYC).", "r²SCAN+rVV10 relaxation in VASP, 6 runs (100 to 102 atoms): 528 to 1,411 s each on 16 vCPUs (AMD EPYC, Intel Xeon).", "r²SCAN response to a field in VASP, 4 runs (100 to 102 atoms): 1,309 to 3,400 s each on 16 vCPUs (AMD EPYC, Intel Xeon).", "r²SCAN+rVV10 force constants in VASP, 4 runs (100 to 102 atoms): 791 to 3,546 s each on 16 vCPUs (AMD EPYC, Intel Xeon).", "r²SCAN+rVV10 elastic constants in VASP, 6 runs (100 to 102 atoms): 1,140 to 2,977 s each on 16 vCPUs (AMD EPYC, Intel Xeon).", "HSE06 levels in VASP, 4 runs (100 to 102 atoms): 313 to 606 s each on 16 vCPUs (AMD EPYC, Intel Xeon).", "r²SCAN optical spectrum in VASP, 4 runs (100 to 102 atoms): 735 to 1,641 s each on 16 vCPUs (AMD EPYC, Intel Xeon)."]}